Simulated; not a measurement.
{"formula": "ZrCuP", "space_group": "P4/nmm", "property": "Bader charges", "method": {"name": "r²SCAN, with Bader's analysis of the density", "program": "our DFT code", "known_error": "In our tests on over 100 crystals, our DFT code's and VASP's mean charges of an element differed by 0.01 e in the median, and by about 0.3 e at most, in perchlorates, where our DFT code's match a calculation with all the electrons."}, "notes": ["A Bader charge is not an oxidation state: in a salt it's usually smaller, and in an alloy it also counts how the atoms share the space.", "Our own script averages the atoms' charges, and gives any maximum of the density on a bond between two like atoms of a non-metal or metalloid to those atoms.", "Electrons between the atoms, as in an electride, count as an atom's unless the density has a maximum there."], "values": {"mean_charges_e": {"Zr": 1.35, "Cu": 0.1, "P": -1.46}, "mean_basin_volumes_Å3": {"Zr": 14.7, "Cu": 11.3, "P": 18.6}}, "structure": {"origin_choice": 2, "cell": {"a": 3.648, "c": 6.703}, "sites": [["Zr", "2c", 0.25, 0.25, 0.3581], ["Cu", "2a", 0.75, 0.25, 0], ["P", "2c", 0.25, 0.25, 0.763]], "relaxed_in": "r²SCAN", "starting_structure": "a calculated one from the Alexandria database"}, "ground_state": {"method": "r²SCAN", "program": "our DFT code", "energy_above_hull_meV_per_atom": 118, "magnetic_order": "none"}, "run_times": {"this_property": ["Our DFT code, r²SCAN single point with Bader charges (6 atoms, 968 k-points): 12 s on 4 vCPUs (AMD EPYC)."]}}